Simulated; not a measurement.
{"series": "SiCl3* → SiCl2* + Cl* on NiSi₂(111)", "what_changes": "the layer that covers the face", "about": "These values are gathered from the members' own records, and the series may have further members that aren't given here. A pair of members is compared in the methods that have both. The methods disagree on it if two put it in opposite orders, each by more than any stated margin, and it's otherwise too close to tell if one is within that margin. Signs are counted likewise. A percentage is null where the mean size is within the margin. Agreement between methods doesn't show that they're right.", "quantities": [{"quantity": "the top above the reactants, in eV", "methods_and_checks": ["Plane-wave PAW DFT. rev-vdW-DF2 made the structures and vibrations, from starts that learned potentials proposed, and r²SCAN+rVV10, optB88-vdW and RPBE are single points on those structures. optB88-vdW is close kin to rev-vdW-DF2, so their agreement shows little. RPBE has no dispersion, so it binds large fragments too weakly, to the slab and to each other. A star marks what is adsorbed. Energies are electronic, with no zero-point energy unless they say so. PET-MAD ran with D3 dispersion. A covered cell keeps its whole layer, and no barrier to getting through that is counted. Against 15 barriers of small molecules on Ru, Rh, Ir and NiAl, derived from measurements (three are those of functionals that match molecular beams, one of them RPBE), the mean absolute error was 0.41 eV (46% of the mean size) in rev-vdW-DF2, 0.50 (55%) in r²SCAN+rVV10, 0.35 (39%) in optB88-vdW and 0.16 (18%) in RPBE. On average rev-vdW-DF2 put the 7 from the gas 0.56 eV (77%) too low, the 5 splittings on the surface 0.29 eV (31%) too low and the 3 recombinations 0.28 eV (22%) too high. In rev-vdW-DF2, 29 differences between them of over 0.2 eV (0.87 on average) were 58% off, and 86% had the right sign. So rev-vdW-DF2 missed our pass mark (0.2 eV and 25%, with differences under 50% off and 85% right in sign). RPBE met it. Trends between faces are barely tested. No measured case had a halogen, a precursor or a large ligand, or was on Mo or a silicide. That check is of clean faces. Among spectators only two values were checked, water's binding among O on Ru and CO's barrier to burning among O on Rh (with 0.44 of a layer, against the measured 0.5), and the mean absolute error was 0.18 eV (20% of the mean size) in rev-vdW-DF2, 0.33 (37%) in r²SCAN+rVV10, 0.18 (21%) in optB88-vdW and 0.27 (30%) in RPBE. These are too few for a pass."], "members": [{"member": "none", "rev-vdW-DF2": 0.85, "r²SCAN+rVV10": 1.01, "optB88-vdW": 0.93, "RPBE": 1.05}, {"member": "O*, 9 in the cell, or 7.8 a nm²", "note": "Its own record lists doubts. ", "rev-vdW-DF2": 0.25, "r²SCAN+rVV10": 0.21, "optB88-vdW": 0.28, "RPBE": 0.24}], "agreement": {"margin": 0.05, "all methods but RPBE": {"on_each_member's_sign": {"agree": 2, "disagree": 0}, "on_each_pair's_order": {"agree": 1, "disagree": 0}}, "all methods": {"on_each_member's_sign": {"agree": 2, "disagree": 0}, "on_each_pair's_order": {"agree": 1, "disagree": 0}}, "r²SCAN+rVV10 against rev-vdW-DF2": {"on_each_member's_sign": {"agree": 2, "disagree": 0}, "on_each_pair's_order": {"agree": 1, "disagree": 0}, "mean_difference": 0.06, "mean_absolute_difference_as_percent_of_the_mean_size": 18.2, "mean_absolute_difference_in_changes_between_members_as_percent_of_their_mean_size": 33.3}, "optB88-vdW against rev-vdW-DF2": {"on_each_member's_sign": {"agree": 2, "disagree": 0}, "on_each_pair's_order": {"agree": 1, "disagree": 0}, "mean_difference": 0.055, "mean_absolute_difference_as_percent_of_the_mean_size": 10.0, "mean_absolute_difference_in_changes_between_members_as_percent_of_their_mean_size": 8.3}, "RPBE against rev-vdW-DF2": {"on_each_member's_sign": {"agree": 2, "disagree": 0}, "on_each_pair's_order": {"agree": 1, "disagree": 0}, "mean_difference": 0.095, "mean_absolute_difference_as_percent_of_the_mean_size": 19.1, "mean_absolute_difference_in_changes_between_members_as_percent_of_their_mean_size": 35.0}}}]}